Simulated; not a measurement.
{"step": "Ru(Me-amd)* → Ru(CH3NC(CH3)NCH2)* + H*", "abbreviations": {"Me-amd": "N,N'-dimethylacetamidinate, C4H9N2"}, "face": "CsCl-type RuSi(110)", "about": "Part of a network of reactions for the thermal atomic layer deposition of RuSi on itself. The slab was cut from the crystal at rev-vdW-DF2's lattice (a = 2.931 Å), and is 6.3 Å thick, with its lowest 50% of atoms held and Ru and Si outermost. In rev-vdW-DF2 it had the lowest surface energy of 8 endings of 5 low-index faces that aren't polar, each in its smallest cell, at chemical potentials midway between those of the film's equilibria with its two neighbouring solids. In rev-vdW-DF2's tests of this slab with Cl, CO and an adatom, a finer k-mesh than the energies' moved an energy of adsorption by up to 0.03 eV (1.5%), a wider cell (where the site was the same) by 0.02 eV (1.1%), and more held layers by 0.04 eV (2.2%), where the percentages are of those energies' mean size. The film is taken to be this form of the crystal, though it may grow in another, or be amorphous.", "method": "Plane-wave PAW DFT in our DFT code. rev-vdW-DF2 made the structures and vibrations, from starts that learned potentials proposed, and r²SCAN+rVV10, optB88-vdW and RPBE are single points on those structures. optB88-vdW is close kin to rev-vdW-DF2, so their agreement shows little, and RPBE has no dispersion, so it binds large fragments too weakly. A star marks what is adsorbed. Each fragment is alone in its cell on a clean face, where a film that grows is crowded and rough. Energies are electronic, with no zero-point energy unless they say so. The slab is Ru32Si32, with its lowest 32 atoms held, in a cell of 0.97 nm² by 25 Å, with a dipole correction. Its k-mesh is 2×2 shifted for structures and 3×3 for energies, which are extrapolated from a Gaussian smearing of 0.2 eV. Each energy had a search for lower electronic states. rev-vdW-DF2's also tested for a magnet, and the other methods have spin only where it found one. Wavenumbers are with the slab held still, so by the reduced mass the stretch of a bond to one of its atoms is too low, by up to about half where that atom is much the lighter. Reactants and products are each at their lowest found, and apart, from runs that aren't among those timed here. Atoms count as bonded within 1.22 times the sum of their covalent radii plus 0.1 Å, and hollows of different stacking aren't told apart.", "search": "The learned potential PET-MAD began 18 scans and 40 guesses with the bonds half made, and refined the lowest, which it also tried at 24 other places. Another learned potential climbed from 32 copies of the lowest tops. DFT tried 5 of the lowest paths, and a lower one may exist. Moves between sites and conformers are taken to be faster than the step. One calculator jumped between all these structures, which is the likely cause of any warning on its trajectory's energy.", "known_errors": ["Against 15 barriers of small molecules on Ru, Rh, Ir and NiAl, derived from measurements (three are those of functionals that match molecular beams, one of them RPBE), the mean absolute error was 0.41 eV (46% of the mean size) in rev-vdW-DF2, 0.50 (55%) in r²SCAN+rVV10, 0.35 (39%) in optB88-vdW and 0.16 (18%) in RPBE. On average rev-vdW-DF2 put the 7 from the gas 0.56 eV (77%) too low, the 5 splittings on the surface 0.29 eV (31%) too low and the 3 recombinations 0.28 eV (22%) too high. In rev-vdW-DF2, 29 differences between them of over 0.2 eV (0.87 on average) were 58% off, and 86% had the right sign. So rev-vdW-DF2 missed our pass mark (0.2 eV and 25%, with differences under 50% off and 85% right in sign). RPBE met it. Trends between faces are barely tested. No measured case had a halogen, a precursor or a large ligand, or was on Mo or a silicide.", "In all 26 whole reactions that were checked against tabulated enthalpies (of metal halides, carbonyls and RuO₄), all four methods put the way from the gaseous precursor to the film too far uphill, by a mean 1.6 to 1.9 eV a molecule (47% to 57% of the mean size). Their spread doesn't show this error, and how it's shared among the steps is unknown.", "A random 162 steps were searched again on PET-MAD alone, about three times as hard and from another seed. In rev-vdW-DF2 its top was over 0.1 eV lower (about 14% of a typical barrier) in 24, and that much higher in 11. Only 10 of the lower ones were converged saddles that lead to the products, and those were at most 0.5 eV lower.", "As a test of the program alone, VASP made r²SCAN+rVV10 single points on the same structures for 1099 steps of smaller fragments without spin. Its barriers differed from our DFT code's by a mean 0.004 eV (0.6% of their mean size), and by at most 0.03."], "outcome": "The top is a saddle that was converged on DFT's forces, with a negative curvature along its mode. DFT relaxations from its two sides gave the structures before and after it. Those could stop at 0.05 eV/Å, so either may be a shelf and no true minimum.", "top_above_the_reactants_eV": {"rev-vdW-DF2": 0.87, "r²SCAN+rVV10": 0.91, "optB88-vdW": 0.97, "RPBE": 1.13, "range": "0.26 eV, 27% of their mean size (0.10 eV without RPBE)"}, "reaction_energy_eV": {"rev-vdW-DF2": 0.02, "r²SCAN+rVV10": 0.01, "optB88-vdW": 0.12, "RPBE": 0.48, "range": "0.47 eV, 298% of their mean size (0.11 eV without RPBE)", "signs": "too near zero to tell"}, "rates": {"about": "By transition-state theory, at kT/h over the highest in free energy of the top and the two sides, with no tunnelling, diffusion or count of equivalent paths. Where two fragments meet, a constant is per site, and is to be multiplied by both coverages. The adsorbate's atoms vibrate harmonically on a rigid slab, with imaginary modes and those under 50 cm⁻¹ raised to that, which understates the entropy of what is loosely bound.", "°C": [200, 300, 400], "forward": {"rev-vdW-DF2_zero_point_change_to_the_top_eV": -0.15, "rev-vdW-DF2_prefactor_over_the_top_at_300_°C_per_s": "1.8e+12", "log10_rate_constant_per_s": {"rev-vdW-DF2": [4.5, 5.9, 6.9], "r²SCAN+rVV10": [4.0, 5.5, 6.6], "optB88-vdW": [3.4, 5.0, 6.1], "RPBE": [1.7, 3.6, 4.9], "range": [2.8, 2.3, 2.0], "range_without_RPBE": [1.1, 0.9, 0.8]}}, "backward": {"rev-vdW-DF2_zero_point_change_to_the_top_eV": -0.06, "rev-vdW-DF2_prefactor_over_the_top_at_300_°C_per_s": "6.2e+13", "log10_rate_constant_per_s": {"rev-vdW-DF2": [5.2, 6.8, 7.9], "r²SCAN+rVV10": [4.7, 6.3, 7.5], "optB88-vdW": [5.3, 6.8, 7.9], "RPBE": [7.3, 8.5, 9.4], "range": [2.6, 2.2, 1.9], "range_without_RPBE": [0.6, 0.5, 0.4]}}}, "in_rev-vdW-DF2": {"apart": {"Ru(Me-amd)*": "Ru to 2 Ru and 2 Si", "Ru(CH3NC(CH3)NCH2)*": "Ru to 2 Ru and 2 Si; N to 1 Ru (×2)", "H*": "H to 1 Ru"}, "along_the_path": {"before": {"eV_against_the_top_on_the_structures_mesh": -0.84, "parting_C2–H3_Å": 1.12, "bonded": "Ru to 2 Ru and 2 Si"}, "top": {"eV_against_the_top_on_the_structures_mesh": 0.0, "parting_C2–H3_Å": 1.83, "bonded": "Ru to 2 Ru and 2 Si; C to 1 Ru; H to 1 Ru"}, "after": {"eV_against_the_top_on_the_structures_mesh": -0.19, "parting_C2–H3_Å": 2.54, "bonded": "Ru to 2 Ru and 2 Si; C to 1 Ru; H to 2 Ru and 1 Si"}}, "at_the_top": {"bonds_to_the_slab_Å": {"Ru1–Si(s)": [2.32, 2.34], "Ru1–Ru(s)": [2.6, 2.92], "C2–Ru(s)": [2.5], "H3–Ru(s)": [1.64]}, "own_bonds_Å": {"Ru1–N6": 2.06, "C2–N6": 1.39, "N6–C7": 1.36, "C7–C8": 1.49, "Ru1–N12": 2.08, "C7–N12": 1.33, "N12–C13": 1.44}, "bader_charge_e": -0.41, "bader_charges_e": {"Ru1": 0.02, "C2": 0.32, "N6": -1.11, "C7": 0.97, "C8": 0.01, "N12": -1.1, "C13": 0.35}, "work_function_eV": {"clean": 5.14, "with_it": 3.98}, "d_band_centre_of_the_bonded_atoms_when_clean_eV": -1.33, "largest_move_of_a_slab_atom_Å": 0.17, "wavenumbers_cm-1": "552i 53 71 75 109 115 137 158 170 206 229 240 275 284 316 364 419 505 551 562 737 805 921 994 1000 1057 1090 1122 1169 1227 1344 1353 1386 1406 1417 1418 1429 1439 1517 1896 2740 2928 2951 2970 2983 3014 3053 3077", "structure_Å": "Ru1 0.00 0.00 1.66; C2 2.88 1.11 2.43; H3 4.23 0.46 1.38; H4 3.72 0.92 3.12; H5 2.65 2.17 2.40; N6 1.77 0.31 2.68; C7 1.79 -0.94 3.20; C8 3.00 -1.60 3.77; H9 2.76 -2.60 4.15; H10 3.42 -1.00 4.59; H11 3.78 -1.71 3.00; N12 0.56 -1.43 3.06; C13 0.18 -2.80 3.30; H14 0.68 -3.22 4.19; H15 -0.91 -2.86 3.44; H16 0.44 -3.44 2.42; Si(s) 1.03 1.12 -0.10; Si(s) -0.77 -1.48 0.02; Ru(s) -1.62 1.07 -0.07; Ru(s) 1.82 -1.40 -0.15; Ru(s) 3.51 1.03 0.02"}}, "run_times": ["a search for a fragment's poses with the learned potential PET-MAD (80 atoms): 1,070 s on 16 vCPUs (Intel Xeon).", "a search for a step's saddles with the learned potential PET-MAD (80 atoms): 703 s on 16 vCPUs (Intel Xeon).", "rev-vdW-DF2 search for a saddle and its ends in our DFT code, with the learned potential PET-MAD choosing the steps, 2 runs (80 atoms): 334 to 2,099 s each on 16 vCPUs (AMD EPYC, Intel Xeon).", "rev-vdW-DF2 relaxation of a slab in our DFT code (64 atoms): 22 s on 16 vCPUs (AMD EPYC).", "rev-vdW-DF2 single point on a slab in our DFT code, with a search for lower electronic states, 3 runs (64 to 80 atoms): 13 to 169 s each on 16 vCPUs (AMD EPYC).", "r²SCAN+rVV10 single point on a slab in our DFT code, with a search for lower electronic states, 2 runs (64 to 80 atoms): 79 to 343 s each on 16 vCPUs (AMD EPYC, Intel Xeon).", "optB88-vdW single point on a slab in our DFT code, with a search for lower electronic states, 2 runs (64 to 80 atoms): 22 to 31 s each on 16 vCPUs (AMD EPYC).", "RPBE single point on a slab in our DFT code, with a search for lower electronic states, 2 runs (64 to 80 atoms): 19 to 34 s each on 16 vCPUs (AMD EPYC).", "searches for saddles and their ends with a learned potential, and not DFT (80 atoms): 24 s on one shared H100.", "rev-vdW-DF2 force constants of an adsorbate by finite differences in our DFT code, 3 runs (80 atoms): 411 to 1,037 s each on 16 vCPUs (AMD EPYC, Intel Xeon)."]}